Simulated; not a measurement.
{"formula": "CaPt2SnSb", "space_group": "P2_1/m", "property": "relaxed structure and formation energy", "method": {"name": "r²SCAN", "program": "our DFT code", "known_error": "On compounds other than oxides and halides in our tests, it missed measured formation enthalpies by 0.06 eV per atom and volumes by 1.6% on average. Its competing phases and elements may have used any of our builds. Put on one zero, their energies agreed within 0.13 meV per atom in nine of ten, but about one magnetic run in fifty ended in another state."}, "notes": ["A learned potential took the relaxation's first steps, and DFT finished it. No distortion of lower symmetry was looked for, except any that an order of spins or orbitals brings, so the crystal may be unstable against one.", "The values with spin–orbit coupling rest on a further run, with no atom moved. All the others leave it out. In our tests on six compounds, our DFT code and VASP differed by 0.01 eV per atom on average in the coupling's effect on the formation energy.", "The hull is built from a list of measured and predicted phases of these elements, in the same method. Most of those were relaxed by a learned potential and then loosely by DFT, which in a few left the potential's cell as it was.", "In our tests the cohesive energies of 22 transition metals missed by 0.4 eV per atom on average, and a compound carries its elements' errors in proportion.", "The states at the Fermi level are averaged over about 0.1 eV.", "A label such as Pt1 counts that element's sites, in the structure's order.", "Our list of phases has no other structure of this formula, so none was compared.", "r²SCAN puts grey tin, the reference for Sn, about 0.1 eV per atom too far below white tin, the metal (against the real difference in Mehl et al., arXiv:2010.07168). So a metal's formation energy can be about 0.1 eV too high for each Sn atom, as our fit to measured intermetallics also finds, with a wide scatter. That changes its energy above the hull only where elemental Sn is a competing phase."], "values": {"formation_energy_eV_per_atom": -0.815, "energy_above_hull_meV_per_atom": 79, "cohesive_energy_eV_per_atom": 4.67, "band_gap_eV": 0.0, "states_at_fermi_level_per_eV_per_atom": 0.39, "unenhanced_sommerfeld_coefficient_mJ_per_K2_per_mol_of_atoms": 0.91, "density_g_per_cm3": 9.96, "volume_Å3_per_atom": 22.36, "magnetic_order": "none", "formation_energy_with_spin_orbit_eV_per_atom": -0.788, "band_gap_with_spin_orbit_eV": 0.0, "states_at_fermi_level_with_spin_orbit_per_eV_per_atom": 0.39, "dimensions_of_bonding": 3, "is_polar": false, "nearest_neighbours_Å": {"Pt–Sb": 2.6, "Pt–Sn": 2.68, "Ca–Pt": 3.13}, "neighbours": {"Ca": "8 Pt at 3.13 to 3.76 Å, 4 Sb (2 at 3.41 and 2 at 3.53 Å) and 4 Sn (3 at 3.56 and 1 at 3.69 Å) [1 more Sb at 3.92 Å]", "Pt1": "1 Sb at 2.60 Å, 4 Sn (2 at 2.68 and 2 at 2.69 Å) and 4 Ca (2 at 3.44 and 2 at 3.60 Å)", "Pt2": "4 Sb (2 at 2.67 and 2 at 2.69 Å), 2 Pt at 2.87 Å and 4 Ca (1 at 3.13, 2 at 3.45 and 1 at 3.76 Å) [2 more Pt at 3.66 Å]", "Sn": "4 Pt (2 at 2.68 and 2 at 2.69 Å), 4 Sn (2 at 3.22 and 2 at 3.26 Å) and 4 Ca (3 at 3.56 and 1 at 3.69 Å) [distorted cuboctahedron]", "Sb": "5 Pt (1 at 2.60, 2 at 2.67 and 2 at 2.69 Å) and 4 Ca (2 at 3.41 and 2 at 3.53 Å) [1 more Ca at 3.92 Å]"}, "shortest_distances_of_other_pairs_Å": {"Sb–Sb": 3.91}, "lowest_mixture_of_other_formulas": [{"formula": "CaPtSb", "space_group": "Pnma", "share_of_atoms": 0.6, "formation_energy_eV_per_atom": -1.086, "structure_is_from": "the Materials Project"}, {"formula": "PtSn", "space_group": "P6_3/mmc", "share_of_atoms": 0.4, "formation_energy_eV_per_atom": -0.607, "structure_is_from": "the Materials Project"}], "energy_above_that_mixture_meV_per_atom": 79}, "structure": {"cell": {"a": 4.63, "b": 4.536, "c": 10.666, "beta": 93.24}, "sites": [["Ca", "2e", 0.2401, 0.25, 0.2405], ["Pt", "2e", 0.2695, 0.25, 0.6311], ["Pt", "2e", 0.81, 0.25, 0.0035], ["Sn", "2e", 0.7528, 0.25, 0.5026], ["Sb", "2e", 0.2941, 0.25, 0.875]], "relaxed_in": "r²SCAN", "before_relaxation": {"source": "a calculated one from the Open Quantum Materials Database", "space_group": "P2_1/m", "cell": {"a": 4.686, "b": 4.576, "c": 10.692, "beta": 93.14}, "sites": [["Ca", "2e", 0.2371, 0.25, 0.2407], ["Pt", "2e", 0.2674, 0.25, 0.6316], ["Pt", "2e", 0.8114, 0.25, 0.0028], ["Sn", "2e", 0.7511, 0.25, 0.5029], ["Sb", "2e", 0.2972, 0.25, 0.876]]}}, "notes_on_the_results": {"notes": ["The formation energy is relative to fcc Ca, fcc Pt, grey Sn and rhombohedral Sb.", "No lower state came from starting with parallel or opposed spins."]}, "run_times": {"relaxation_and_ground_state": ["The learned potential PET-MAD, first guess at the structure, which DFT may not use (10 atoms): 9 s on 4 vCPUs (Intel Xeon).", "Our DFT code, r²SCAN single point, 3 runs (10 atoms): from 17 s (144 k-points, light settings) to 26 s (50 k-points, spin-polarised) on 4 vCPUs (Intel Xeon), summing to 63 s.", "Our DFT code, r²SCAN single point, 9 runs: from 6 s (10 atoms, 144 k-points, spin-polarised, light settings) to 44 s (20 atoms, 72 k-points, spin-polarised, light settings) on 16 vCPUs, summing to 3.2 min.", "Our DFT code, r²SCAN relaxation, 2 runs (10 atoms): 24 s (168 k-points, 7 steps) and 37 s (432 k-points, 5 steps) on 16 vCPUs (Intel Xeon).", "Our DFT code, r²SCAN single point with band energies (10 atoms, 210 k-points, bands at 303 k-points): 24 s on 16 vCPUs (Intel Xeon).", "Our DFT code, r²SCAN single point with density of states (10 atoms, 96 k-points, 768-point k-mesh for the density of states): 22 s on 16 vCPUs (Intel Xeon).", "Our DFT code, r²SCAN+SOC single point with density of states (10 atoms, 96 k-points, 768-point k-mesh for the density of states): 32 s on 16 vCPUs (AMD EPYC).", "Together these used 93 vCPU-minutes."]}}